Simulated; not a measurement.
{"formula": "Nb6RuIr5", "space_group": "C2/m", "property": "optical response and colour of a metal", "method": {"name": "r²SCAN", "program": "dft", "known_error": "In our tests on 21 metals, its reflectance near 633 nm missed the measured one by 4 percentage points in the median, but by 19 to 28 in copper, TiN and AuAl₂, and in an earlier test by 38 in VN."}, "notes": ["The spectrum is that of independent particles, without local fields or spin–orbit coupling. The free electrons' damping isn't calculated, but taken as 0.1 eV. The transitions between bands are smeared by 0.1 eV, and their lifetimes, which would smooth peaks and dips, are left out.", "A reflectance is a flat surface's at normal incidence, and the colour is that of its mirror reflection in daylight. They and ε are means over polarisations. The film is free-standing and has that mean ε, and the sunlight is AM1.5G. The sphere is far smaller than the wavelength, and a value for a range is a mean over photon energy.", "The lowest plasmon is taken as the first energy at which ε₁ rises through zero with an ε₂ under 2, or under 5 if that zero is sharp. The strongest peak of energy loss can lie far higher. Over 8 eV ε₁ often grazes zero, so the plasmon can be many eV wide, and another zero could have counted. Its energy hasn't been tested against measurement."], "structure": {"cell": {"a": 13.812, "b": 5.758, "c": 4.787, "beta": 93.36}, "sites": [["Nb", "4g", 0, 0.2491, 0], ["Nb", "8j", 0.166, 0.2495, 0.6623], ["Ru", "2c", 0, 0, 0.5], ["Ir", "2d", 0, 0.5, 0.5], ["Ir", "4i", 0.1678, 0, 0.1628], ["Ir", "4i", 0.3337, 0, 0.835]], "relaxed_in": "r²SCAN", "starting_structure": "a calculated one from the Alexandria database"}, "values": {"unscreened_plasma_energy_of_free_electrons_eV": 7.01, "least_unscreened_plasma_energy_over_polarisations_eV": 6.87, "polarisation_of_plasmon_and_onset": "none, as they are those of the mean ε", "lowest_plasmon_eV": 13.11, "interband_onset_eV": null, "reflectance_percent": {"450 nm": 62, "550 nm": 59, "633 nm": 53, "650 nm": 52}, "permittivity_at_633_nm": {"ε1": 17, "ε2": 27}, "interband_ε2": {"0.5 eV": 54, "0.75 eV": 28, "1 eV": 15, "1.25 eV": 8.2, "1.5 eV": 7.9, "2 eV": 28, "3 eV": 27, "5 eV": 14}, "colour_CIELAB": {"L*": 81, "a*": -2, "b*": -3, "C*": 4}, "sunlight_absorbed_by_an_opaque_piece_percent": 35, "daylight_through_a_10_nm_film_percent": 12, "width_of_hyperbolic_range_eV": 0.0, "absorption_of_a_small_sphere_in_water_um2_per_um3": {"400 to 700 nm": 7.8, "700 to 1350 nm": 6.5}, "mean_interband_ε2_from_800_to_2500_nm": 20}, "ground_state": {"method": "r²SCAN", "program": "dft", "energy_above_hull_meV_per_atom": 47, "magnetic_order": "none"}, "notes_on_the_results": {"notes": ["The free electrons' plasma energy is 7.01 eV (7.1 along b, 7.0 at 29° from a and 6.9 at 32° from c). The mean ε₁ first rises through zero at 1.51 eV, but with an ε₂ of 9.4 that is too damped to count as a plasmon. The lowest zero that is sharp, or has little loss, is the plasmon at 13.11 eV.", "Up to 8 eV, the mean ε₂ of the transitions between bands has a local peak of 35 at 2.3 eV. It is already over 1 at 0.3 eV, the lowest energy that is looked at, so no onset is given. A clear window, in which it stays under 1 just above the plasmon, is looked for only where the plasmon lies under 5 eV.", "At 633 nm, depending on the polarisation, the reflectance runs from 50 to 56%, a contrast of 6 points.", "Between 0.5 and 5 eV, a small sphere of it in water absorbs with its most prominent peak at 1.48 eV, where its cross-section for each volume is 18 μm² per μm³ and ε is −4.2 + 7.5i for the polarisation that absorbs most. By 5 eV that cross-section has risen further, to 38. The sphere's plasmon needs ε₁ near −3.5 and a small ε₂.", "From 3.31 eV to 3.75 eV, ε₁ is negative for one polarisation and positive for another, and that is the widest of several such stretches. But to count as hyperbolic it has to be larger in size than ε₂ in both, and no such range is 0.05 eV wide. Within that stretch it comes nearest at 3.48 eV, where ε is −7.1 + 18i along b and 0.88 + 19i at 36° from c."]}, "run_times": {"this_property": ["r²SCAN single point with independent-particle optics (12 atoms, 336 k-points, 168-point k-mesh for the optics, 210 bands, k·p interpolation between the k-points): 63 s on 16 vCPUs (AMD EPYC)."]}}